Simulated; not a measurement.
{"formula": "YbGa2", "space_group": "P6_3/mmc", "property": "Seebeck coefficient against doping and temperature", "of": {"carriers": "electrons"}, "method": {"name": "Boltzmann equation at a constant relaxation time, on HSE06's bands with spin–orbit coupling, as our own script fitted them to its levels and r²SCAN's", "program": "Our DFT code and BoltzTraP2 26.3.1", "known_error": "In our tests on five undoped semimetals at 300 K, it had the wrong sign in two, and missed the measured coefficients by 8 to 79 μV/K, while it gave another, Fe₂VAl, a false gap of about 1 eV. In later tests with our DFT code on ScAs and WSi₂, whose bands overlap by over 1 eV, it had the right signs, and missed their small coefficients by up to 7 μV/K. Our only test on a doped crystal whose bands overlap by over 0.1 eV in r²SCAN was Cu₃SbSe₄, which is really a semiconductor, and there it missed measured coefficients by up to 370 μV/K."}, "notes": ["Each mass is that of one parabolic band with as many electrons and the same conductivity or Seebeck coefficient. Those are of the electrons alone, and count the undoped crystal's own among them.", "The values without an axis are for grains of all orientations side by side.", "While one sign of carrier conducts, the coefficient depends on how the relaxation time changes with energy, and not on its length. The second set of values has scattering in proportion to the density of states, which in doped crystals missed measurements by more, nearly always falling short, and sometimes had the wrong sign. Among undoped semimetals it had the measured sign in CoSi, NbP, NbAs, TaAs and ScAs, but on r²SCAN's bands not in Fe₂VAl.", "Doping only moves the Fermi level in the static crystal's bands, which is crude at 10²¹ per cm³. Phonon drag and polarons are left out, and whether the crystal can be so doped or so heated isn't calculated.", "The remaining notes are on the crystal's structure and ground state.", "r²SCAN binds trivalent Yb too weakly, by about 0.6 eV for each Yb atom beyond its usual error, and divalent YbCl₂ by 0.4, in our tests against measurement. It also puts Yb's filled 4f levels too high, which narrows the gap of a compound of divalent Yb or closes it."], "caution": "Some of these results are doubtful; see the notes after them.", "values": {"seebeck_coefficient_microvolt_per_K": null}, "structure": {"cell": {"a": 4.41, "c": 7.156}, "sites": [["Yb", "2b", 0, 0, 0.25], ["Ga", "4f", "1/3", "2/3", 0.0401]], "relaxed_in": "r²SCAN", "starting_structure": "a measured one from the Crystallography Open Database"}, "ground_state": {"method": "r²SCAN", "program": "our DFT code", "energy_above_hull_meV_per_atom": 0, "magnetic_order": "none"}, "notes_on_the_results": {"notes": ["The fit to HSE06's levels misses by more than our check allows. So the figures are only a guide, and aren't counted as this crystal's values.", "The bands are r²SCAN's, corrected by a fit to HSE06's own levels at 62 k-points. Near the edges the fit misses a point that is left out of it by about 40 meV, on average.", "The bands have an overlap of 1.48 eV, against an overlap of 0.63 eV in r²SCAN with spin–orbit coupling. A narrow gap or an overlap can change much with the method, and these results with it. HSE06 was made self-consistent on a thin k-mesh, which can widen a narrow gap by about 0.05 eV. HSE06 places f bands only roughly, so these results would be unreliable if the narrow f bands of Yb lay near a band edge, which this calculation doesn't tell.", "Within 0.3 eV of their bottom, the conduction bands have minima at M (3 valleys). Near the valence band's top the fit misses one of HSE06's own levels by 49 meV. Valleys with a barrier of under 15 meV between them count as one.", "BoltzTraP2 interpolated the bands from 745 k-points that symmetry leaves distinct, and misses further points in and around the overlap by about 12 meV.", "If the real crystal has a gap, even HSE06 may leave it too narrow or closed, since the structure was relaxed without one, which can move the bonds that set it.", "The undoped crystal's own electrons and holes change the coefficient by 10 μV/K or more up to 10²¹ per cm³ at 300 K, up to 10²¹ at 600 K and up to 10²¹ at 900 K, and the second set's often at heavier doping and lower temperature too. Those values hang on the overlap, and on giving electrons and holes the same relaxation time.", "The undoped values hang on the overlap, and the coefficient above all on the assumption that electrons and holes have the same relaxation time. At 300 and 600 K the two sets disagree even in its sign, so the bands alone don't settle it.", "The highest power factor is sought among the dopings of 10¹⁷ to 10²¹ per cm³ that give the coefficient the carriers' own sign, and leave the Fermi level within 0.5 eV of the overlap. At 300, 600 and 900 K it is still rising at one of those limits. At 300, 600 and 900 K its coefficient is under 100 μV/K in size, so the carriers' own conduction of heat would leave a poor thermoelectric.", "The remaining notes are on the crystal's structure and ground state.", "Only estimates put some other structures of this formula higher, so one may still be lower. They rest partly on a stored DFT result in VASP's r²SCAN, shifted by a fit to the scale of our DFT code's r²SCAN, and partly on a structure that a learned potential relaxed, and DFT didn't.", "Spin–orbit coupling takes the ground state's density of states at the Fermi level from 0.29 to 1.92 per eV per atom. So large a change may come from a sharp peak, and is then unreliable."]}, "run_times": {"this_property": ["Our DFT code, r²SCAN+SOC single point with band energies, 11 runs (6 atoms, 600 k-points): from 9 s (bands at 31 k-points) to 36 s (bands at 123 k-points) on 16 vCPUs, summing to 3.9 min.", "Gaussian-process model of a hybrid's correction to the bands, 5 runs: 2 to 8 s each on 4 vCPUs (AMD EPYC), summing to 18 s.", "Our DFT code, HSE06+SOC single point with band energies, 4 runs (6 atoms, 48 k-points, light settings): from 3.4 min (bands at 12 k-points) to 11 min (bands at 18 k-points) on 16 vCPUs, summing to 27 min.", "BoltzTraP2, band interpolation and Boltzmann transport (6 atoms, 17 bands, 745 irreducible k-points): 64 s on 4 vCPUs (AMD EPYC).", "BoltzTraP2, band interpolation and search for valleys (6 atoms, 17 bands, 745 irreducible k-points): 45 s on 4 vCPUs (AMD EPYC).", "Together these used 8.3 vCPU-hours."]}}